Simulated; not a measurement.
{"formula": "NbRuRhGe", "space_group": "I-4m2", "property": "plasma frequency and Fermi velocity", "method": {"name": "r²SCAN", "program": "The DFT code and BoltzTraP2 26.3.1", "known_error": "In our tests on 28 metals, its plasma frequencies missed the measured ones by 13% in the median and were mostly too high, most of all in the magnets Fe and FeSn, at 1.7 and 2.6 times the measured."}, "notes": ["BoltzTraP2 interpolated the bands from 301 irreducible k-points. The sums over the Fermi surface are at 300 K, without spin–orbit coupling. The plasma frequency is Drude's, unscreened. All electrons are taken to have one mean free path λ, which isn't calculated. Correlations that make electrons heavier are left out."], "structure": {"cell": {"a": 4.012, "c": 7.319}, "sites": [["Nb", "2a", 0, 0, 0], ["Ru", "2c", 0, 0.5, 0.25], ["Rh", "2d", 0, 0.5, 0.75], ["Ge", "2b", 0, 0, 0.5]], "relaxed_in": "r²SCAN", "starting_structure": "a calculated one from the Alexandria database"}, "values": {"plasma_frequency_eV": 2.91, "rms_fermi_velocity_1e5_m_per_s": 4.11, "resistivity_times_mean_free_path_1e-16_ohm_m2": 27.2, "lowest_plasma_frequency_eV": 2.29, "highest_plasma_frequency_eV": 3.86, "resistivity_times_mean_free_path_along_best_axis_1e-16_ohm_m2": 16.4, "resistivity_times_mean_free_path_along_worst_axis_1e-16_ohm_m2": 40.6}, "ground_state": {"method": "r²SCAN", "program": "dft", "energy_above_hull_meV_per_atom": 53, "magnetic_order": "none"}, "notes_on_the_results": {"notes": ["The plasma frequency is 2.29 eV in the ab plane and 3.86 along c, with a root mean square of 2.91. On their own k-mesh, these sums have 0.28 states per eV and atom at the Fermi level.", "The resistivity times λ is 40.6 × 10⁻¹⁶ Ω m² in the ab plane and 16.4 along c, with a harmonic mean of 27.2."]}, "run_times": {"this_property": ["r²SCAN single point with band energies, 3 runs (4 atoms, 800 k-points): from 11 s (bands at 163 k-points) to 16 s (bands at 320 k-points) on 4 vCPUs, summing to 43 s.", "BoltzTraP2, band interpolation and Boltzmann transport, 2 runs (4 atoms, 5 bands): 6 s (163 irreducible k-points) and 6 s (301 irreducible k-points) on 4 vCPUs (AMD EPYC).", "Together these used 3.7 vCPU-minutes."]}}